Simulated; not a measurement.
{"formula": "GdO(NO3)", "space_group": "Aem2", "property": "refractive index and optical absorption", "method": {"name": "r²SCAN+rVV10 by independent particles, moved to HSE06's gap, without excitons, local fields, phonons or spin–orbit coupling", "program": "dft", "known_error": "We have no test on magnets, and in our tests on 54 other crystals with direct gaps over 1.2 eV, it missed the refractive index measured below the gap by 3% on average."}, "notes": ["In a magnet one shift for all transitions is crude, and those within an ion's own shell, which colour many such crystals, are missing. Local fields would lower the index and the absorption most for light polarised perpendicular to its layers. In our tests on four layered semiconductors, that index less the one within the layers was 0.2 to 0.6 too high, so a large birefringence may be half the real one, and a small one many times too small or of the wrong sign. r²SCAN+rVV10 misplaces the f levels of Gd, so the transitions from or to them are unreliable.", "The nitrate ion also absorbs light near 4.1 eV, by an excitation within the ion, which a band gap leaves out (in water at 303 nm: Holliman et al., 2017, Sci. Rep. 7, 11105).", "Coordinates of k are in the reciprocal axes of the conventional cell.", "The remaining notes are on the crystal's structure and ground state.", "The gap in r²SCAN+rVV10 is typically 20 to 30% too narrow, by our tests.", "r²SCAN+rVV10 can choose the wrong magnetic order, or give one to a crystal that really has none."], "caution": "The crystal's structure or ground state is in some doubt; see the notes after the results.", "structure": {"cell": {"a": 9.474, "b": 5.526, "c": 5.626}, "sites": [["Gd", "4c", 0.1225, 0.25, 0], ["N", "4c", 0.3508, 0.25, 0.3798], ["O", "4a", 0, 0, 0.2404], ["O", "4c", 0.4552, 0.25, 0.4978], ["O", "8d", 0.2895, 0.0548, 0.309]], "relaxed_in": "r²SCAN+rVV10", "starting_structure": "a calculated one, made by putting other elements into a structure from the Materials Project or the Crystallography Open Database and relaxing it with the learned potential PET-OMat"}, "values": {"refractive_index_at_long_wavelengths": 1.84, "electronic_permittivity": 3.39, "refractive_index_at_589_nm": 1.87, "refractive_index_at_589_nm_by_polarisation": {"along a": 1.88, "along b": 1.92, "along c": 1.8}, "birefringence_at_long_wavelengths": 0.111, "birefringence_at_589_nm": 0.12, "abbe_number": 39, "onset_of_direct_absorption_at_1_per_μm_eV": 5.08, "onset_above_band_gap_eV": 0.37, "onset_of_direct_absorption_at_10_per_μm_eV": 5.58, "direct_absorption_at_589_nm_per_μm": 0, "efficiency_of_an_ideal_solar_cell_0.5_μm_thick_by_direct_absorption_percent": 0.0}, "ground_state": {"method": "r²SCAN+rVV10", "program": "dft", "energy_above_hull_meV_per_atom": 0, "magnetic_order": "antiferromagnetic"}, "notes_on_the_results": {"notes": ["Every transition is moved up by 1.43 eV, which makes the least direct gap 4.82 eV, as in HSE06. The band gap in HSE06 is 4.71 eV, and without phonons nothing is absorbed between the two.", "The transition across r²SCAN+rVV10's least direct gap, at the zone-boundary point k = (0.5, 0, 1), is weak: its Kane energy 2|p|²/m is 0.02 eV, as a mean over polarisations (0.00 along a, 0.07 along b and 0.00 along c). The first transition at that point whose mean Kane energy is 1 eV or more lies 1.39 eV higher.", "Some polarisation reaches 1 per μm at 5.01 eV, and at 5.23 eV all of them do, a spread of 0.22 eV. By axis, it is first reached at 5.23 eV along a, 5.01 eV along b and 5.21 eV along c.", "Up to 12 eV, the mean ε₂, smoothed by 0.1 eV, has peaks of 4.5 at 6.8 eV and 3.4 at 10.3 eV.", "The onsets share the error of HSE06's gap. In our tests on crystals other than halides to which it gave 4 to 6 eV, HSE06 missed 14 measured band gaps by 0.4 eV on average, nearly always too narrow, and 28 edges of absorption by as much, either way.", "The remaining notes are on the crystal's structure and ground state.", "The crystal's relaxation moved far from the starting structure."]}, "run_times": {"this_property": ["HSE06 single point with band energies (12 atoms, 36 k-points, bands at 5 k-points, spin-polarised): 21 s on 16 vCPUs (Intel Xeon 6975P-C).", "r²SCAN+rVV10 single point with independent-particle optics (12 atoms, 256 k-points, 128-point k-mesh for the optics, 105 bands, k·p interpolation between the k-points, spin-polarised): 48 s on 16 vCPUs (Intel Xeon).", "r²SCAN+rVV10 single point with independent-particle optics (12 atoms, 256 k-points, 1 k-point for the optics, 43 empty bands, spin-polarised): 34 s on 16 vCPUs (AMD EPYC).", "Together these used 27 vCPU-minutes."]}}